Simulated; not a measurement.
{"formula": "LaCmO2Cl2", "space_group": "P4mm", "property": "refractive index and optical absorption", "method": {"name": "r²SCAN by independent particles, moved to HSE06's gap, without excitons, local fields, phonons or spin–orbit coupling", "program": "dft", "known_error": "We have no test on magnets, and in our tests on 54 other crystals with direct gaps over 1.2 eV, it missed the refractive index measured below the gap by 3% on average."}, "notes": ["Spin–orbit coupling, which is left out, narrows the band gap by an estimated 0.56 eV, and may move the onsets by as much.", "The onsets share the error of HSE06's gap. We have no test on such magnets, and in our tests on four magnetic dioxides of actinides HSE06 missed the measured gap by 0.3 eV on average.", "The remaining notes are on the crystal's structure and ground state.", "Nearly all the compounds of Cm from which the hull is built are copies of like elements' compounds, so a missing competing phase is likelier than usual.", "The gap in r²SCAN is typically 20 to 30% too narrow, by our tests.", "With spin–orbit coupling a gap in r²SCAN is usually too narrow, so it needn't be nearer the real one than the gap without.", "r²SCAN can choose the wrong magnetic order, or give one to a crystal that really has none."], "values": {"refractive_index_at_long_wavelengths": 2.0, "electronic_permittivity": 3.98, "refractive_index_at_589_nm": 2.03, "refractive_index_at_589_nm_by_polarisation": {"across c": 2.04, "along c": 2.0}, "birefringence_at_long_wavelengths": 0.033, "birefringence_at_589_nm": 0.035, "abbe_number": 45, "onset_of_direct_absorption_at_1_per_μm_eV": 5.86, "onset_above_band_gap_eV": 0.24, "onset_of_direct_absorption_at_10_per_μm_eV": 5.95, "direct_absorption_at_589_nm_per_μm": 0, "efficiency_of_an_ideal_solar_cell_0.5_μm_thick_by_direct_absorption_percent": 0.0}, "structure": {"cell": {"a": 4.056, "c": 6.883}, "sites": [["La", "1a", 0, 0, 0], ["Cm", "1b", 0.5, 0.5, 0.3493], ["O", "2c", 0.5, 0, 0.1802], ["Cl", "1a", 0, 0, 0.5419], ["Cl", "1b", 0.5, 0.5, 0.8026]], "relaxed_in": "r²SCAN", "starting_structure": "a guess, made by putting other elements into another crystal's structure, with its cell estimated from like compounds, by learned potentials and a fit to DFT's volumes"}, "ground_state": {"method": "r²SCAN", "program": "dft", "energy_above_hull_meV_per_atom": 7, "magnetic_order": "antiferromagnetic"}, "notes_on_the_results": {"notes": ["Every transition is moved up by 1.44 eV, which makes the least direct gap 5.73 eV, as in HSE06. The band gap in HSE06 is 5.63 eV, and without phonons nothing is absorbed between the two.", "The transition across r²SCAN's least direct gap is weak: its Kane energy 2|p|²/m is 0.11 eV, as a mean over polarisations (0.09 across c and 0.14 along c). That is summed over the 3 transitions within about 0.03 eV of the lowest. The first transition at that point whose mean Kane energy is 1 eV or more lies 1.17 eV higher.", "The polarisations' onsets lie close together: their spread, from where one reaches 1 per μm to where all do, is 0.01 eV.", "Up to 13 eV, the mean ε₂, smoothed by 0.1 eV, has peaks of 1.5 at 6.1 eV and 7.1 at 10.6 eV.", "In a magnet one shift for all transitions is crude, and those within an ion's own shell, which colour many such crystals, are missing. If p, d or f levels of Cm form a band edge, spin–orbit coupling mixes them, which can brighten a weak or forbidden transition, though not one that parity forbids. r²SCAN misplaces the f levels of La and Cm, so the transitions from or to them are unreliable."]}, "run_times": {"this_property": ["HSE06 single point with band energies (12 atoms, 32 k-points, bands at 2 k-points, spin-polarised): 2.8 min on 16 vCPUs (Intel Xeon).", "r²SCAN single point with independent-particle optics, 2 runs (12 atoms, 192 k-points, spin-polarised): 3.3 min (1 k-point for the optics, 73 empty bands) and 50 min (93 empty bands, k·p interpolation between the k-points) on 4 vCPUs (Intel Xeon).", "Together these used 4.3 vCPU-hours."]}}